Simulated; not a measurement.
{"material": "amorphous SiO₂/largely crystalline HfO₂ with an oxide layer of 75% Mo and 25% Ba", "family": "dipole layers between amorphous silica and largely crystalline hafnia", "design": {"dopant": "Mo", "codopant": "Ba", "share": 25}, "added_cations_1e14_per_cm2": {"Ba": 1.81, "Mo": 5.44}, "method": "Learned potentials made this structure. NEP89 quenched the two films, and PET-MAD relaxed them, and then, with every mass set to 25 u, melted the middle of the stack at 5000 K, held it at 3200 K for 4.5 ps, cooled it to 1400 K in 9 ps and then to 100 K, and relaxed it. r²SCAN at 500 eV (PAW, Γ point, dipole correction) then relaxed it for up to 12 steps, towards 0.12 eV/Å. Atoms tagged 0 stayed where the potentials put them, and those tagged 2 moved as one body. The undoped stacks' and crystalline oxides' values were calculated beforehand in the DFT code, with the same PAW files. A threshold shift is the vacuum step of a blank, which is the same stack with a layer of HfO₂, less this stack's.", "check_against_measurements": "This method missed its check: for six elements, differences between mean shifts were 0.32 V off, where 0.25 was allowed and predicting no change gives 0.44. That supports a large change's direction, and not its size. The other quantities are unchecked. No measured shift was compared for Ba. No measured shift was compared for Mo.", "limits": "There is no silicon channel, gate metal or fixed charge, and the layer was put at the interface by hand. The potentials have no explicit long-range electrostatics. PET-MAD's energies favour large dipoles more than r²SCAN's do, so it probably exaggerates differences between layers. The slab's free faces can set its gap. The melt's height is fixed by an assumed volume for each oxide, which the added thickness mostly repeats.", "note": "This is one small glass. Its step scatters from glass to glass by 0.6 to 1.2 V, depending on the layer, so only the mean of many is a prediction. A state's shares are as the DFT code divides it among the atoms, and another division would give other shares.", "zero_of_the_shifts": "The blank only adds HfO₂ to HfO₂, which should shift nothing, yet its vacuum step lies 0.26 ± 0.05 V from that of the stack with no layer, for an unknown cause. So the zero of these shifts is unsure by about that much, and those from the blank were mostly more negative than the measured ones.", "threshold_shift_of_all_cells_V": {"mean": -0.727, "standard_error": 0.089, "cells": 125, "mean_from_the_stack_with_no_layer": -0.458}, "r2SCAN": {"vacuum_step_hafnia_less_silica_eV": 0.3, "slab_gap_eV": 2.166, "highest_filled_state_shares": {"Si": 0.0, "O": 0.95, "Hf": 0.05, "Mo": 0.0, "Ba": 0.0}, "lowest_empty_state_shares": {"Si": 0.02, "O": 0.41, "Hf": 0.0, "Mo": 0.57, "Ba": 0.0}, "threshold_shift_V": -1.567, "largest_force_left_eV_per_angstrom": 0.11, "dopants": {"Ba": {"effective_coordination_number": 8.17, "oxygen_bond_angstrom": 2.847, "share_of_its_oxygens_on_Si": 0.06, "share_of_its_oxygens_on_Hf": 0.5}, "Mo": {"effective_coordination_number": 4.03, "oxygen_bond_angstrom": 1.792, "share_of_its_oxygens_on_Si": 0.29, "share_of_its_oxygens_on_Hf": 0.39}}, "Si_O_Si_bridges": 44, "oxygens_on_one_Si": 8, "O_O_bonds": 0}, "structure_from_the_learned_potentials": {"cell_angstrom": [10.5, 10.5, 31.0], "elements": "Si O Si O O O O O O Si O O Si O O O Si O O O Si O O O Si O O O O O Si O Si Si Si Si Si Si O O O O O Si Si O O O Si O O Si O Si Si O O Si O Si O O O O Si O O O O O Si O O O O Hf O O O O Hf O O Hf O Hf Hf O O O O O Hf O Hf O Hf O Hf Hf Hf O Hf O Hf O Hf O Hf O O Hf O O Hf O Hf O O O O O O Hf Hf Hf Hf O O O O Hf O O O O O O O O O Hf O O O Mo Ba O Mo O O O O O Ba O O O O O Mo O Mo O O O O Mo O O Mo O", "tags": "1101011001111011100000001111101011110001110010010010100110011011100100011222211212221212111121121112121222112221121122111211122112222222111122121111111111111111111111111111", "positions_angstrom": [[6.412, 2.627, 14.0], [6.15, 9.634, 13.742], [9.562, 9.841, 6.763], [10.43, 8.206, 12.362], [8.583, 8.67, 6.155], [10.157, 3.172, 12.402], [1.815, 1.828, 12.268], [3.155, 3.699, 8.319], [9.185, 4.072, 6.059], [3.398, 5.069, 12.906], [2.164, 10.485, 10.295], [9.703, 10.06, 10.61], [7.245, 8.085, 10.024], [2.905, 9.26, 8.051], [3.612, 8.304, 10.374], [6.046, 3.236, 10.357], [2.392, 9.035, 9.609], [1.441, 1.63, 7.754], [7.373, 2.01, 6.238], [2.531, 6.176, 7.768], [7.741, 3.559, 6.69], [5.068, 5.57, 8.048], [2.299, 7.861, 5.828], [6.284, 1.317, 8.51], [2.815, 0.837, 11.483], [1.24, 3.105, 10.091], [8.765, 7.606, 10.484], [4.464, 4.084, 12.184], [8.215, 0.313, 12.617], [8.574, 0.166, 7.78], [7.54, 0.002, 14.043], [7.752, 3.458, 8.345], [4.363, 6.97, 10.896], [7.06, 2.442, 9.4], [5.024, 2.765, 11.508], [8.26, 0.191, 11.01], [7.122, 0.737, 7.253], [2.515, 6.272, 6.151], [0.587, 4.054, 7.774], [0.961, 6.635, 14.544], [5.642, 1.906, 12.746], [3.685, 5.704, 10.12], [2.121, 0.061, 5.85], [1.067, 1.28, 6.185], [9.11, 3.916, 13.394], [4.037, 5.784, 5.674], [10.129, 0.573, 5.851], [0.972, 8.234, 9.902], [3.575, 5.255, 8.603], [0.416, 9.106, 7.275], [9.346, 3.866, 15.012], [7.108, 8.424, 6.854], [7.856, 7.78, 18.179], [5.492, 5.781, 6.488], [1.964, 9.177, 6.725], [7.106, 9.633, 10.532], [5.976, 7.23, 10.639], [1.657, 3.068, 8.49], [7.347, 8.009, 8.414], [1.158, 3.225, 11.73], [7.561, 3.508, 13.228], [6.373, 9.893, 6.695], [3.388, 10.256, 12.575], [1.932, 4.554, 12.284], [10.116, 8.504, 10.768], [0.985, 2.749, 5.476], [1.237, 5.369, 5.603], [8.111, 1.653, 10.352], [6.233, 7.219, 6.222], [6.572, 4.59, 6.162], [0.334, 4.105, 6.173], [9.313, 5.474, 12.892], [6.518, 8.579, 16.334], [2.493, 8.299, 23.703], [0.73, 3.365, 25.518], [4.242, 7.185, 23.99], [5.988, 5.778, 23.504], [3.259, 1.17, 19.6], [6.003, 9.275, 19.882], [7.746, 0.558, 25.455], [6.002, 0.236, 21.398], [4.238, 3.369, 25.517], [0.737, 0.556, 25.461], [4.236, 1.934, 23.992], [3.656, 8.476, 14.85], [0.742, 7.182, 23.997], [9.48, 5.501, 21.433], [7.734, 3.368, 25.514], [0.845, 2.52, 18.465], [9.538, 9.314, 19.925], [8.857, 7.322, 14.866], [0.689, 4.399, 21.631], [9.485, 4.518, 25.092], [4.243, 4.364, 21.541], [5.964, 5.461, 21.318], [2.481, 0.522, 23.507], [9.49, 0.244, 21.392], [2.381, 3.753, 20.01], [7.699, 2.89, 20.104], [2.484, 4.517, 25.092], [2.602, 0.264, 21.262], [5.986, 3.05, 23.697], [7.819, 8.16, 20.215], [4.235, 5.809, 25.458], [0.732, 1.932, 23.99], [4.249, 8.617, 25.518], [6.0, 7.091, 17.562], [2.41, 9.197, 19.859], [5.987, 4.519, 25.086], [7.742, 8.618, 25.516], [5.993, 8.302, 23.695], [4.177, 8.135, 20.127], [0.771, 6.912, 21.936], [9.485, 5.778, 23.511], [0.708, 8.167, 20.381], [0.911, 1.712, 21.541], [9.495, 9.77, 25.088], [9.496, 8.3, 23.703], [4.25, 6.874, 21.772], [7.758, 9.657, 21.665], [0.766, 9.689, 21.722], [0.747, 8.615, 25.524], [5.99, 6.744, 19.701], [4.29, 2.837, 20.067], [2.47, 5.402, 21.384], [7.738, 1.934, 23.986], [5.995, 9.767, 25.087], [7.678, 6.899, 21.826], [4.55, 2.959, 17.608], [5.99, 0.525, 23.504], [7.733, 5.81, 25.464], [7.742, 7.185, 23.991], [4.239, 0.558, 25.46], [2.483, 3.046, 23.706], [9.491, 0.525, 23.5], [2.479, 5.774, 23.508], [2.343, 6.693, 19.826], [4.293, 1.7, 21.846], [5.495, 3.386, 15.053], [9.425, 1.656, 19.986], [0.736, 5.807, 25.469], [2.494, 9.767, 25.092], [7.687, 1.692, 21.844], [9.484, 3.052, 23.698], [6.09, 1.54, 19.818], [4.342, 9.834, 14.096], [2.038, 6.811, 17.016], [9.975, 5.328, 17.366], [10.022, 6.96, 13.69], [4.328, 8.088, 18.06], [3.48, 4.964, 14.478], [4.242, 9.611, 21.621], [4.143, 0.617, 15.207], [9.564, 4.083, 19.839], [5.245, 0.26, 17.668], [3.965, 1.759, 10.823], [10.117, 8.623, 17.037], [2.396, 4.063, 16.569], [8.135, 3.196, 17.84], [8.57, 9.795, 15.018], [0.536, 2.959, 20.054], [4.582, 5.656, 16.922], [8.672, 4.442, 16.721], [7.11, 1.386, 14.78], [8.109, 0.004, 17.68], [5.999, 4.049, 19.778], [3.895, 6.584, 12.409], [8.44, 9.071, 16.815], [9.572, 6.848, 20.004], [7.291, 5.532, 16.618], [4.083, 4.067, 16.276], [7.743, 4.371, 21.541]]}, "structure_after_r2SCAN": {"cell_angstrom": [10.5, 10.5, 31.0], "elements": "Si O Si O O O O O O Si O O Si O O O Si O O O Si O O O Si O O O O O Si O Si Si Si Si Si Si O O O O O Si Si O O O Si O O Si O Si Si O O Si O Si O O O O Si O O O O O Si O O O O Hf O O O O Hf O O Hf O Hf Hf O O O O O Hf O Hf O Hf O Hf Hf Hf O Hf O Hf O Hf O Hf O O Hf O O Hf O Hf O O O O O O Hf Hf Hf Hf O O O O Hf O O O O O O O O O Hf O O O Mo Ba O Mo O O O O O Ba O O O O O Mo O Mo O O O O Mo O O Mo O", "tags": "1101011001111011100000001111101011110001110010010010100110011011100100011222211212221212111121121112121222112221121122111211122112222222111122121111111111111111111111111111", "positions_angstrom": [[6.803, 2.662, 14.046], [6.598, 9.64, 13.7], [9.562, 9.841, 6.763], [10.585, 8.27, 12.298], [8.583, 8.67, 6.155], [10.409, 3.132, 12.396], [2.092, 1.809, 12.268], [3.155, 3.699, 8.319], [9.185, 4.072, 6.059], [3.627, 5.042, 12.948], [2.366, 10.426, 10.39], [9.845, 10.02, 10.456], [7.358, 8.057, 10.028], [2.905, 9.26, 8.051], [3.774, 8.259, 10.318], [6.236, 3.223, 10.424], [2.521, 9.005, 9.631], [1.441, 1.63, 7.754], [7.373, 2.01, 6.238], [2.531, 6.176, 7.768], [7.741, 3.559, 6.69], [5.068, 5.57, 8.048], [2.299, 7.861, 5.828], [6.284, 1.317, 8.51], [3.086, 0.762, 11.556], [1.36, 3.102, 10.107], [8.897, 7.575, 10.417], [4.628, 4.045, 12.167], [8.481, 0.438, 12.499], [8.574, 0.166, 7.78], [7.981, 0.036, 13.977], [7.752, 3.458, 8.345], [4.491, 6.923, 10.882], [7.13, 2.408, 9.392], [5.254, 2.722, 11.591], [8.436, 0.179, 10.922], [7.122, 0.737, 7.253], [2.515, 6.272, 6.151], [0.587, 4.054, 7.774], [1.506, 6.759, 14.35], [5.943, 1.952, 12.841], [3.732, 5.687, 10.121], [2.121, 0.061, 5.85], [1.067, 1.28, 6.185], [9.464, 3.972, 13.395], [4.037, 5.784, 5.674], [10.129, 0.573, 5.851], [1.114, 8.183, 9.872], [3.575, 5.255, 8.603], [0.416, 9.106, 7.275], [9.824, 3.939, 14.979], [7.108, 8.424, 6.854], [8.794, 8.166, 18.033], [5.492, 5.781, 6.488], [1.964, 9.177, 6.725], [7.253, 9.601, 10.555], [6.11, 7.176, 10.643], [1.657, 3.068, 8.49], [7.347, 8.009, 8.414], [1.401, 3.192, 11.752], [7.918, 3.561, 13.259], [6.373, 9.893, 6.695], [3.698, 10.232, 12.668], [2.15, 4.514, 12.361], [10.246, 8.475, 10.706], [0.985, 2.749, 5.476], [1.237, 5.369, 5.603], [8.264, 1.605, 10.206], [6.233, 7.219, 6.222], [6.572, 4.59, 6.162], [0.334, 4.105, 6.173], [9.705, 5.522, 12.894], [7.347, 8.917, 16.235], [3.537, 8.78, 23.619], [1.774, 3.847, 25.434], [5.286, 7.666, 23.905], [7.031, 6.26, 23.42], [4.294, 1.644, 19.53], [7.029, 9.75, 19.758], [8.79, 1.04, 25.371], [7.029, 0.7, 21.31], [5.282, 3.851, 25.432], [1.78, 1.038, 25.376], [5.279, 2.416, 23.907], [4.203, 8.429, 14.847], [1.786, 7.664, 23.912], [10.51, 5.981, 21.337], [8.777, 3.849, 25.43], [1.875, 2.915, 18.436], [10.566, 9.798, 19.808], [9.444, 7.362, 14.959], [1.706, 4.869, 21.563], [10.528, 4.999, 25.007], [5.27, 4.843, 21.48], [6.991, 5.939, 21.252], [3.524, 1.003, 23.422], [10.508, 0.704, 21.32], [3.395, 4.234, 19.958], [8.732, 3.354, 20.081], [3.528, 4.998, 25.007], [3.641, 0.743, 21.192], [7.029, 3.531, 23.612], [8.85, 8.638, 20.091], [5.278, 6.29, 25.373], [1.776, 2.413, 23.905], [5.292, 9.099, 25.434], [6.85, 7.468, 17.49], [3.426, 9.683, 19.79], [7.031, 5.0, 25.001], [8.785, 9.099, 25.432], [7.036, 8.783, 23.61], [5.187, 8.599, 20.057], [1.792, 7.383, 21.849], [10.529, 6.259, 23.426], [1.74, 8.66, 20.325], [1.961, 2.201, 21.475], [10.539, 10.252, 25.003], [10.539, 8.781, 23.618], [5.276, 7.348, 21.697], [8.784, 10.108, 21.551], [1.786, 10.169, 21.654], [1.79, 9.096, 25.439], [6.944, 7.205, 19.604], [5.317, 3.327, 20.009], [3.492, 5.876, 21.319], [8.781, 2.415, 23.901], [7.038, 10.248, 25.002], [8.711, 7.384, 21.701], [5.37, 3.526, 17.684], [7.033, 1.006, 23.42], [8.777, 6.292, 25.379], [8.785, 7.666, 23.906], [5.282, 1.04, 25.375], [3.527, 3.527, 23.622], [10.534, 1.006, 23.415], [3.522, 6.255, 23.424], [3.359, 7.167, 19.757], [5.326, 2.163, 21.768], [5.964, 3.478, 15.106], [10.461, 2.139, 19.961], [1.78, 6.288, 25.384], [3.537, 10.249, 25.007], [8.706, 2.137, 21.772], [10.528, 3.534, 23.614], [7.114, 2.011, 19.738], [4.805, 9.837, 14.116], [2.756, 7.291, 16.987], [10.775, 5.62, 17.129], [10.473, 7.008, 13.663], [5.247, 8.522, 17.985], [3.855, 4.961, 14.506], [5.279, 10.076, 21.528], [4.639, 0.568, 15.274], [10.598, 4.562, 19.738], [6.204, 0.744, 17.587], [4.27, 1.642, 10.901], [11.008, 8.956, 16.648], [3.138, 4.673, 16.879], [9.042, 3.463, 17.869], [9.219, 9.895, 14.737], [1.576, 3.43, 20.002], [5.386, 6.138, 16.636], [9.418, 4.695, 16.685], [7.513, 1.384, 14.779], [9.069, 0.371, 17.381], [7.039, 4.526, 19.729], [4.073, 6.551, 12.403], [9.306, 9.365, 16.624], [10.614, 7.327, 19.88], [8.02, 5.759, 16.694], [4.745, 4.503, 16.323], [8.784, 4.85, 21.494]]}, "run_times": ["melt and quench of 2 cells with the learned potential PET-MAD, 64 runs (172 atoms): 2,215 to 5,011 s each on 4 vCPUs (AMD EPYC, Intel Xeon).", "r²SCAN relaxation, 128 runs (172 atoms): 112 to 2,247 s each on 16 vCPUs (AMD EPYC, Intel Xeon).", "HSE06 single point, 4 runs (172 atoms): 556 to 752 s each on 16 vCPUs (AMD EPYC, Intel Xeon)."]}